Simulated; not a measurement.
{"formula": "C14H20O6", "space_group": "P-1", "property": "electric field gradients and quadrupole couplings", "method": {"name": "r²SCAN+rVV10", "program": "dft", "known_error": "In our tests on 74 crystals, 83 quadrupole couplings of various elements lay typically 10% from the measured ones, and within 25% four times in five, though small ones can be far off."}, "notes": ["The gradients are for atoms at rest. Vzz is the tensor's principal value of largest size. A coupling is the size of eQVzz/h, for the isotope's tabulated quadrupole moment Q (Stone, IAEA, INDC(NDS)-0833, 2021). A site's number counts its element's sites in the structure's order.", "Our tests had no ²H. Where water or a CH₃, NH₃ or NH₄ group turns, a measured coupling is an average, and can be far smaller.", "The remaining notes are on the crystal's structure and ground state.", "In a crystal of molecules, the gap in r²SCAN+rVV10 was typically 35 to 45% narrower than by G₀W₀ in our tests."], "caution": "Some of these results are doubtful; see the notes after them.", "structure": {"cell": {"a": 6.396, "b": 8.243, "c": 7.877, "alpha": 103.27, "beta": 107.91, "gamma": 107.79}, "sites": [["C", "2i", 0.0077, 0.2084, 0.3699], ["C", "2i", 0.1111, 0.4048, 0.8942], ["C", "2i", 0.1025, 0.6956, 0.0728], ["C", "2i", 0.2028, 0.6064, 0.9764], ["C", "2i", 0.2115, 0.8924, 0.1503], ["C", "2i", 0.2071, 0.1646, 0.3356], ["C", "2i", 0.4295, 0.2287, 0.5176], ["H", "2i", 0.0348, 0.8468, 0.5255], ["H", "2i", 0.0695, 0.3673, 0.741], ["H", "2i", 0.0645, 0.3562, 0.4252], ["H", "2i", 0.1549, 0.8499, 0.761], ["H", "2i", 0.2607, 0.3663, 0.9511], ["H", "2i", 0.2533, 0.2183, 0.2312], ["H", "2i", 0.3838, 0.1671, 0.6174], ["H", "2i", 0.4403, 0.8236, 1.0001], ["H", "2i", 0.4305, 0.806, 0.5116], ["H", "2i", 0.5006, 0.3768, 0.5863], ["O", "2i", 0.1058, 0.9654, 0.2498], ["O", "2i", 0.3864, 0.9872, 0.1292], ["O", "2i", 0.393, 0.6899, 0.9451]], "relaxed_in": "r²SCAN+rVV10", "starting_structure": "a measured one from the Crystallography Open Database"}, "values": {"sites": {"C1": {"Vzz_1e21_V_per_m2": 0.68, "asymmetry": 0.92}, "C2": {"Vzz_1e21_V_per_m2": 0.77, "asymmetry": 0.87}, "C3": {"Vzz_1e21_V_per_m2": 0.64, "asymmetry": 0.05}, "C4": {"Vzz_1e21_V_per_m2": -3.75, "asymmetry": 0.54}, "C5": {"Vzz_1e21_V_per_m2": -3.31, "asymmetry": 0.8}, "C6": {"Vzz_1e21_V_per_m2": 4.96, "asymmetry": 0.14}, "C7": {"Vzz_1e21_V_per_m2": 0.62, "asymmetry": 0.53}, "H1": {"Vzz_1e21_V_per_m2": 2.75, "asymmetry": 0.03, "isotope": "2H", "quadrupole_coupling_size_MHz": 0.19, "highest_NQR_line_MHz": 0.144}, "H2": {"Vzz_1e21_V_per_m2": 2.7, "asymmetry": 0.04, "isotope": "2H", "quadrupole_coupling_size_MHz": 0.187, "highest_NQR_line_MHz": 0.142}, "H3": {"Vzz_1e21_V_per_m2": 2.81, "asymmetry": 0.03, "isotope": "2H", "quadrupole_coupling_size_MHz": 0.194, "highest_NQR_line_MHz": 0.147}, "H4": {"Vzz_1e21_V_per_m2": 2.81, "asymmetry": 0.02, "isotope": "2H", "quadrupole_coupling_size_MHz": 0.194, "highest_NQR_line_MHz": 0.147}, "H5": {"Vzz_1e21_V_per_m2": 2.58, "asymmetry": 0.04, "isotope": "2H", "quadrupole_coupling_size_MHz": 0.178, "highest_NQR_line_MHz": 0.136}, "H6": {"Vzz_1e21_V_per_m2": 2.64, "asymmetry": 0.08, "isotope": "2H", "quadrupole_coupling_size_MHz": 0.182, "highest_NQR_line_MHz": 0.14}, "H7": {"Vzz_1e21_V_per_m2": 2.76, "asymmetry": 0.03, "isotope": "2H", "quadrupole_coupling_size_MHz": 0.191, "highest_NQR_line_MHz": 0.145}, "H8": {"Vzz_1e21_V_per_m2": 2.85, "asymmetry": 0.13, "isotope": "2H", "quadrupole_coupling_size_MHz": 0.197, "highest_NQR_line_MHz": 0.154}, "H9": {"Vzz_1e21_V_per_m2": 2.8, "asymmetry": 0.02, "isotope": "2H", "quadrupole_coupling_size_MHz": 0.194, "highest_NQR_line_MHz": 0.146}, "H10": {"Vzz_1e21_V_per_m2": 2.81, "asymmetry": 0.03, "isotope": "2H", "quadrupole_coupling_size_MHz": 0.194, "highest_NQR_line_MHz": 0.147}, "O1": {"Vzz_1e21_V_per_m2": 15.1, "asymmetry": 0.37, "Vzz_axis": "at 32° to its shortest bond (to C)", "isotope": "17O", "quadrupole_coupling_size_MHz": 9.34, "highest_NQR_line_MHz": 2.73}, "O2": {"Vzz_1e21_V_per_m2": -12.8, "asymmetry": 0.43, "Vzz_axis": "at 87° to its shortest bond (to C)", "isotope": "17O", "quadrupole_coupling_size_MHz": 7.91, "highest_NQR_line_MHz": 2.3}, "O3": {"Vzz_1e21_V_per_m2": 13.1, "asymmetry": 0.43, "Vzz_axis": "at 51° to the line to its nearest atom, an H", "isotope": "17O", "quadrupole_coupling_size_MHz": 8.12, "highest_NQR_line_MHz": 2.36}}}, "ground_state": {"method": "r²SCAN+rVV10", "program": "dft", "energy_above_hull_meV_per_atom": 150, "magnetic_order": "none"}, "notes_on_the_results": {"notes": ["By Löwdin's projections, O1's p orbital along the axis of Vzz holds 1.28 electrons, and the two across it 1.71 each on average; O2's p orbital along the axis of Vzz holds 1.79 electrons, and the two across it 1.50 each on average; O3's p orbital along the axis of Vzz holds 1.35 electrons, and the two across it 1.74 each on average. These counts move charge from anions to cations, so they compare only between sites with like neighbours, and to about 0.03 electron. In our tests such counts followed large changes of a gradient, but not always those of about 10%.", "Where the asymmetry is near 1, Vzz's sign and axis say little.", "The remaining notes are on the crystal's structure and ground state.", "Its volume ends 7% smaller and its cell's c ends 6% shorter than in the measured structure from which it began. The calculation leaves out thermal and zero-point expansion."]}, "run_times": {"this_property": ["r²SCAN+rVV10 single point with electric field gradients (40 atoms, 120 k-points): 24 s on 16 vCPUs (Intel Xeon).", "r²SCAN+rVV10 single point (40 atoms, 120 k-points): 33 s on 16 vCPUs (Intel Xeon).", "Together these used 15 vCPU-minutes."]}}